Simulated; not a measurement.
{"formula": "Na2Cu(CO3)2·3H2O", "space_group": "P2_1/c", "property": "effective masses", "method": {"name": "r²SCAN+rVV10 without spin–orbit coupling or phonons, as the bare bands' conductivity masses, averaged over each edge's carriers at 300 K", "program": "The DFT code and BoltzTraP2 26.3.1"}, "notes": ["A carrier's mass is the harmonic mean over directions.", "The distance to the next band is the least at one k-point, among the states within 0.1 eV of the edge.", "A density-of-states mass is that of one band with both spins which would hold as many carriers.", "The moments are held in their order, which a real crystal may have lost at 300 K. Another order, even of nearly the same energy, can halve or double a heavy mass.", "Values are capped at 50 mₑ. A heavier mass is only rough, and the interpolation's noise can make it far too light.", "Coordinates of k are in the reciprocal axes of the conventional cell.", "The remaining notes are on the crystal's structure and ground state.", "Without a U, the gap in r²SCAN+rVV10 of a compound with moments on an open d shell can be several times too narrow.", "r²SCAN+rVV10 can choose the wrong magnetic order, or give one to a crystal that really has none."], "caution": "Some of these results are doubtful; see the notes after them.", "structure": {"cell": {"a": 9.615, "b": 6.049, "c": 16.148, "beta": 123.49}, "sites": [["Na", "4e", 0.0364, 0.2328, 0.2011], ["Na", "4e", 0.2951, 0.023, 0.9038], ["Cu", "4e", 0.3001, 0.5021, 0.178], ["H", "4e", 0.0222, 0.2405, 0.0141], ["H", "4e", 0.1463, 0.069, 0.0908], ["H", "4e", 0.276, 0.5505, 0.8906], ["H", "4e", 0.2919, 0.6097, 0.9888], ["H", "4e", 0.435, 0.0191, 0.1217], ["H", "4e", 0.4502, 0.2474, 0.5902], ["C", "4e", 0.0915, 0.7376, 0.1687], ["C", "4e", 0.442, 0.1498, 0.3255], ["O", "4e", 0.0173, 0.1418, 0.8353], ["O", "4e", 0.1149, 0.2244, 0.0839], ["O", "4e", 0.1438, 0.7431, 0.6093], ["O", "4e", 0.1656, 0.5789, 0.2333], ["O", "4e", 0.2359, 0.6555, 0.9197], ["O", "4e", 0.316, 0.1495, 0.3308], ["O", "4e", 0.4312, 0.5193, 0.1187], ["O", "4e", 0.4463, 0.0955, 0.0731], ["O", "4e", 0.4572, 0.2207, 0.7672]], "relaxed_in": "r²SCAN+rVV10", "starting_structure": "a measured one from the Crystallography Open Database"}, "values": {"electron_mass_mₑ": 20, "electron_masses_by_direction_mₑ": {"along b": 11, "at 5° from a": 20, "at 5° from the normal to the ab plane": "over 50"}, "electron_density_of_states_mass_mₑ": 8.1, "effective_density_of_conduction_states_at_300_K_per_cm3": 5.7e+20, "conduction_bottom_at": "zone-boundary point k = (0.5, 0, 0)", "distance_to_the_next_conduction_band_of_its_spin_eV": 0.0, "distance_to_the_conduction_bottom_of_the_other_spin_eV": 2.61, "hole_mass_mₑ": 18, "hole_masses_by_direction_mₑ": {"along b": 7.1, "at 5° from the normal to the bc plane": "over 50", "at 5° from c": "over 50"}, "hole_density_of_states_mass_mₑ": 14, "effective_density_of_valence_states_at_300_K_per_cm3": 1.4e+21, "valence_top_at": "zone-boundary point k = (0.5, 0, 0)", "distance_to_the_next_valence_band_of_its_spin_eV": 0.0, "distance_to_the_valence_top_of_the_other_spin_eV": 0.0}, "ground_state": {"method": "r²SCAN+rVV10", "program": "dft", "energy_above_hull_meV_per_atom": 13, "magnetic_order": "ferromagnetic", "kind_of_order_is_decided_in_this_method": false}, "notes_on_the_results": {"notes": ["Electrons, whose edge lies at the zone-boundary point k = (0.5, 0, 0): 10.8 mₑ along b, 20.2 at 5° from a and 200 at 5° from the normal to the ab plane, with a harmonic mean of 20.4. Their density-of-states mass, that of one band with both spins which would hold as many carriers as all their valleys do, is 8.06 mₑ. At the edge's own wavevector, the next band of its spin lies 0.01 eV higher. Among the states within 0.1 eV of the edge, that vertical distance falls to zero. The other spin's edge lies about 2.61 eV higher.", "Holes, whose edge lies at the zone-boundary point k = (0.5, 0, 0): 7.11 mₑ along b, 53 at 5° from the normal to the bc plane and 180 at 5° from c, with a harmonic mean of 18.2. Their density-of-states mass, that of one band with both spins which would hold as many carriers as all their valleys do, is 14.5 mₑ. At the edge's own wavevector, the next band of its spin lies 0.02 eV lower. Among the states within 0.1 eV of the edge, that vertical distance falls to zero. The other spin's edge lies at about the same level.", "HSE06 puts a band edge in another valley, so the masses may differ from these.", "The gap of these bands, 1.65 eV, is well under HSE06's, 3.95, but HSE06 can overstate the gaps of such compounds, so either may be the nearer.", "The remaining notes are on the crystal's structure and ground state.", "The magnetic order is undecided, since the lowest states are too close to rank with confidence."], "on_the_method": {"known_error": "We have no test on magnets or on bands as narrow as its electrons' and holes', whose masses depend strongly on the functional, and whose real carriers often hop as small polarons."}}, "run_times": {"this_property": ["r²SCAN+rVV10 single point with band energies, 8 runs (80 atoms, 48 k-points, spin-polarised): from 37 s (bands at 1 k-point) to 4.0 min (bands at 160 k-points) on 16 vCPUs, summing to 22 min.", "BoltzTraP2, band interpolation and Boltzmann transport (80 atoms, 12 bands, 255 irreducible k-points): 3 s on 4 vCPUs (Intel Xeon).", "Together these used 5.9 vCPU-hours."]}}